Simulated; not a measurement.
{"formula": "Y2Pt4Al3Si", "space_group": "P-4m2", "property": "orbital make-up of the electronic states", "method": {"name": "r²SCAN, with Löwdin's projections of the states", "program": "our DFT code", "known_error": "In our tests on 61 crystals, our DFT code and VASP agreed within 0.05 eV on a centre and 1 point on a share nine times in ten, but another choice of orbitals often changes a share by 10 to 60% of itself, and typically moves a centre by 0.1 eV, or by 0.3 for an early metal's d and 0.7 for a metal's p."}, "notes": ["Our DFT code projects the states on free atoms' orbitals, made orthogonal by Löwdin's method, and our own script averages over energy, so counts and shares are approximate.", "A shell's centre is the mean energy of the middle 80% of its filled states, over all its element's atoms, and its marks are the means around their 10% and 90% points. Its count includes its share of the bonds, so a formally empty shell has one too.", "Energies are from the Fermi level, and states are counted down to −12 eV, or −17 for Y 4d, Al 3p and Si 3p. A shell may have gaps between its marks, so its centre is a mean and needn't be a level. Weight in a distant band can pull a mark far out, and the centre too.", "Densities of states are of both spins, and are converged to about 5%, except beside narrow peaks and in dips. Those at the Fermi level are averaged over about 0.1 eV, so beside a steep edge they take in its tail.", "The rest of the states lies in shells that aren't named, such as most elements' outer s, or in no orbital, as between the atoms. Most metals' empty p shells aren't projected on, so their neighbours' counts and shares take in part of that weight.", "The d shell of Y is wide enough to take in part of the neighbours' states, so its weight in the filled states and at the Fermi level can be too high.", "These states are calculated without spin–orbit coupling, which would split Pt 5d."], "structure": {"cell": {"a": 4.143, "c": 10.409}, "sites": [["Y", "2g", 0, 0.5, 0.2581], ["Pt", "1a", 0, 0, 0], ["Pt", "1b", 0.5, 0.5, 0], ["Pt", "2g", 0, 0.5, 0.6306], ["Al", "1c", 0.5, 0.5, 0.5], ["Al", "2g", 0, 0.5, 0.8655], ["Si", "1d", 0, 0, 0.5]], "relaxed_in": "r²SCAN", "starting_structure": "a calculated one from the Alexandria database"}, "values": {"filled_shells": {"Y 4d": {"electrons_per_atom": 2.0, "centre_eV": -2.7, "lower_mark_eV": -6.8, "upper_mark_eV": -0.3}, "Pt 5d": {"electrons_per_atom": 9.0, "centre_eV": -4.22, "lower_mark_eV": -5.9, "upper_mark_eV": -2.5}, "Al 3p": {"electrons_per_atom": 2.2, "centre_eV": -3.65, "lower_mark_eV": -7.4, "upper_mark_eV": -0.6}, "Si 3p": {"electrons_per_atom": 2.9, "centre_eV": -4.08, "lower_mark_eV": -7.4, "upper_mark_eV": -0.6}}, "states_at_the_fermi_level_per_eV_per_atom": 0.33, "mean_states_per_eV_per_atom_in_ranges_from_the_fermi_level": {"−1.5 to 0 eV": 0.44, "−0.3 to 0 eV": 0.33, "0 to 0.3 eV": 0.43, "0 to 1.5 eV": 0.4}, "shares_at_the_fermi_level_percent": {"Y 4d": 35, "Al 3p": 28, "Pt 5d": 20, "Si 3p": 5, "the rest": 12}, "states_at_the_fermi_level_per_eV_per_atom_of_its_element": {"Y 4d": 0.57, "Pt 5d": 0.16, "Al 3p": 0.31, "Si 3p": 0.16}}, "ground_state": {"method": "r²SCAN", "program": "our DFT code", "energy_above_hull_meV_per_atom": 28, "magnetic_order": "none"}, "notes_on_the_results": {"notes": ["Within 1.5 eV of the Fermi level the density of states, per eV and atom and averaged over about 0.1 eV, is highest (0.63) at −0.60 eV. It stays above half of that from −1.68 to −0.12 eV, which reaches beyond those 1.5 eV. Within 1.5 eV of the Fermi level it is lowest (0.28) at +1.20 eV."]}, "run_times": {"this_property": ["Our DFT code, r²SCAN single point with density of states (10 atoms, 324 k-points, 1,792-point k-mesh for the density of states): 17 s on 16 vCPUs (AMD EPYC)."]}}